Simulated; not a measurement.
{"formula": "MnN", "space_group": "P6_3/mmc", "property": "band gap", "method": {"name": "HSE06, without phonons or spin–orbit coupling", "program": "dft", "known_error": "In our tests HSE06 left no gap in two magnets that are measured to have one of about 1 eV or more."}, "notes": ["The calculation keeps the crystal's symmetry, so it could miss a gap that needs orbitals or charges to order, or atoms to pair.", "The remaining notes are on the crystal's structure and ground state.", "r²SCAN can give a metal moments that are too large, or that the real one lacks, and can choose the wrong order.", "r²SCAN's large moments on Mn made several metals' volumes over 5% too large in our tests."], "caution": "The crystal's structure or ground state is in some doubt; see the notes after the results.", "values": {"band_gap_eV": 0.0}, "structure": {"cell": {"a": 2.899, "c": 5.076}, "sites": [["Mn", "2a", 0, 0, 0], ["N", "2c", "1/3", "2/3", 0.25]], "relaxed_in": "r²SCAN", "starting_structure": "a guess, made by putting other elements into a known structure and scaling its cell"}, "ground_state": {"method": "r²SCAN", "program": "dft", "energy_above_hull_meV_per_atom": 126, "band_gap_eV": 0.0, "magnetic_order": "antiferromagnetic"}, "notes_on_the_results": {"notes": ["The remaining notes are on the crystal's structure and ground state.", "The crystal lies 126 meV per atom above another structure of this formula, one from the Materials Project in space group Fm-3m.", "A non-collinear magnetic order, of which none was calculated, is likely to be lower.", "In its magnetic order, a distortion shifts atoms by up to 0.05 Å, which is averaged out in the structure that is given."]}, "run_times": {"this_property": ["HSE06 single point with band energies, 2 runs (16 atoms, 108 k-points, bands at 11 k-points, spin-polarised): 61 to 71 s each on 16 vCPUs (AMD EPYC).", "PBEsol+U single point, 6 runs (16 atoms, 3×3×3 k-mesh, spin-polarised): 6 to 7 s each on 4 vCPUs (AMD EPYC), summing to 39 s.", "PBEsol+U search for the lowest filling of the orbitals (16 atoms, 3×3×3 k-mesh, spin-polarised, light settings): 10 s on 4 vCPUs (AMD EPYC).", "Together these used 38 vCPU-minutes."]}}